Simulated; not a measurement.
{"formula": "CdIn6Br8", "space_group": "R-3", "property": "effective masses", "method": {"name": "r²SCAN+rVV10 without spin–orbit coupling or phonons, as the bare bands' conductivity masses, averaged over each edge's carriers at 300 K", "program": "The DFT code and BoltzTraP2 26.3.1", "known_error": "In our tests against HSE06 with spin–orbit coupling, r²SCAN's mean masses were 8% off for the electrons of 12 semiconductors and 13% off for the holes of nine, which were mostly too light."}, "notes": ["A carrier's mass is the harmonic mean over directions.", "The distance to the next band is the least at one k-point, among the states within 0.1 eV of the edge.", "Spin–orbit coupling on its heavy atoms can change the masses markedly.", "Coordinates of k are in the reciprocal axes of the conventional cell.", "The remaining notes are on the crystal's structure and ground state.", "The gap of a halide in r²SCAN+rVV10 is typically 25 to 35% too narrow, by our tests."], "caution": "The crystal's structure or ground state is in some doubt; see the notes after the results.", "structure": {"cell": {"a": 9.751, "c": 18.349}, "sites": [["Cd", "3a", 0, 0, 0], ["In", "18f", 0.0145, 0.397, 0.9208], ["Br", "6c", 0, 0, 0.3006], ["Br", "18f", -0.0148, 0.2264, 0.0851]], "relaxed_in": "r²SCAN+rVV10", "starting_structure": "a calculated one from the Alexandria database"}, "values": {"electron_mass_mₑ": 0.5, "electron_masses_by_direction_mₑ": {"in the ab plane": 0.49, "along c": 0.51}, "electron_density_of_states_mass_mₑ": 0.49, "effective_density_of_conduction_states_at_300_K_per_cm3": 8.5e+18, "conduction_bottom_at": "zone-boundary point k = (0, 0, 1.5)", "distance_to_the_next_conduction_band_eV": 0.76, "hole_mass_mₑ": 2.1, "hole_masses_by_direction_mₑ": {"in the ab plane": 1.6, "along c": 5.5}, "hole_density_of_states_mass_mₑ": 6.8, "effective_density_of_valence_states_at_300_K_per_cm3": 4.4e+20, "valence_top_at": "near k = (0.33, 0.15, 0.87)", "distance_to_the_next_valence_band_eV": 0.05}, "ground_state": {"method": "r²SCAN+rVV10", "program": "dft", "energy_above_hull_meV_per_atom": 45, "magnetic_order": "none"}, "notes_on_the_results": {"notes": ["The remaining notes are on the crystal's structure and ground state.", "The crystal's relaxation moved far from the starting structure."]}, "run_times": {"this_property": ["r²SCAN+rVV10 single point with band energies, 6 runs (15 atoms, 3×3×3 k-mesh): from 4 s (bands at 23 k-points) to 47 s (bands at 320 k-points) on 16 vCPUs, summing to 1.9 min.", "r²SCAN+rVV10 single point with band energies (15 atoms, 3×3×3 k-mesh, bands at 1 k-point): 7 s on 4 vCPUs (AMD EPYC).", "BoltzTraP2, band interpolation and Boltzmann transport (15 atoms, 6 bands, 463 irreducible k-points): 11 s on 4 vCPUs (AMD EPYC).", "Together these used 32 vCPU-minutes."]}}